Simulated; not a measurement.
{"formula": "Zr2TiS6", "space_group": "C2/m", "property": "effective masses", "method": {"name": "r²SCAN+rVV10 without spin–orbit coupling or phonons, as the bare bands' conductivity masses, averaged over each edge's carriers at 300 K", "program": "The DFT code and BoltzTraP2 26.3.1"}, "notes": ["A carrier's mass is the harmonic mean over directions.", "The distance to the next band is the least at one k-point, among the states within 0.1 eV of the edge.", "Coordinates of k are in the reciprocal axes of the conventional cell."], "caution": "Some of these results are doubtful; see the notes after them.", "structure": {"cell": {"a": 13.212, "b": 3.594, "c": 8.53, "beta": 105.11}, "sites": [["Zr", "4i", 0.3338, 0, 0.6734], ["Ti", "2a", 0, 0, 0], ["S", "4i", 0.0252, 0, 0.2927], ["S", "4i", 0.3074, 0, 0.3625], ["S", "4i", 0.3699, 0, 0.9804]], "relaxed_in": "r²SCAN+rVV10", "starting_structure": "a calculated one from the Alexandria database"}, "values": {"electron_mass_mₑ": 0.93, "electron_masses_by_direction_mₑ": {"along b": 0.44, "along [101]": 1.7, "at 21° from c": 2.9}, "electron_mass_within_layers_mₑ": 0.71, "electron_density_of_states_mass_mₑ": 1.9, "effective_density_of_conduction_states_at_300_K_per_cm3": 6.8e+19, "conduction_bottom_at": "zone-boundary point k = (0, 0, 0.5)", "distance_to_the_next_conduction_band_eV": 0.22, "hole_mass_mₑ": 0.74, "hole_masses_by_direction_mₑ": {"along [10−1]": 0.31, "along b": 2.6, "at 25° from [101]": 2.6}, "hole_mass_within_layers_mₑ": 2.6, "hole_density_of_states_mass_mₑ": 2.8, "effective_density_of_valence_states_at_300_K_per_cm3": 1.2e+20, "valence_top_at": "near k = (0.17, 0, 0.17)", "distance_to_the_next_valence_band_eV": 0.04}, "ground_state": {"method": "r²SCAN+rVV10", "program": "dft", "energy_above_hull_meV_per_atom": 19, "magnetic_order": "none"}, "notes_on_the_results": {"notes": ["The gap of these bands, 0.72 eV, is well under HSE06's with spin–orbit coupling, 1.30, so their edges may be other states than the real ones, or have other shapes.", "The remaining notes are on the crystal's structure and ground state.", "At its size, the gap in r²SCAN+rVV10 is typically 20 to 40% too narrow, by our tests, and can be under half the real one."], "on_the_method": {"known_error": "These bands' gap is far from HSE06's, which our tests don't cover, and a light band's mass can then be off by a factor of two or more."}}, "run_times": {"this_property": ["r²SCAN+rVV10 single point with band energies, 5 runs (9 atoms, 120 k-points): from 7 s (bands at 82 k-points) to 10 s (bands at 257 k-points) on 16 vCPUs (AMD EPYC), summing to 42 s.", "r²SCAN+rVV10 single point with band energies (9 atoms, 120 k-points, bands at 1 k-point): 8 s on 4 vCPUs (AMD EPYC).", "BoltzTraP2, band interpolation and Boltzmann transport (9 atoms, 6 bands, 589 irreducible k-points): 8 s on 4 vCPUs (Intel Xeon).", "Together these used 12 vCPU-minutes."]}}